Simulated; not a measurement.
{"formula": "Zn2Mn(AsO4)2", "space_group": "P-1", "property": "magnetic ordering temperature, exchange couplings and magnons", "method": {"name": "r²SCAN+U (U = 1.7 eV on Mn) fit to collinear orders' energies, with a classical Monte Carlo", "program": "The DFT code and UppASD 6.0.2", "known_error": "On oxides and fluorides with a U it was mostly too low, and came within a quarter of the measured ordering temperature for 7 of 9 in our first test but only 1 of 11 in a second, where it gave 0.1 to 2 times the measured one, and it was far too high for a ferromagnetic iodide."}, "notes": ["The couplings are from the energies of collinear orders, with the relaxed crystal held. 14 runs were made, in cells of up to 26 atoms. The k-meshes have 32 to 36 points.", "They are fitted to E = −Σ J e·e over pairs of unit vectors, so a positive J favours parallel spins. There are 7 couplings, out to 8.3 Å, which take in those of longer bonds. They have as many terms as there are energies, so nothing tests the fit.", "The magnons are from linear spin-wave theory without anisotropy.", "The Curie–Weiss temperature is much rougher than an ordering temperature, and can have the wrong sign where couplings compete.", "A coupling's neighbours are the number of such pairs that an atom of its first site has, on average.", "With the same couplings, quantum spins S would have mean-field and Curie–Weiss temperatures (S + 1)/S times as large as these classical ones.", "With a U the couplings and magnons may still be too strong. Classical spins order too low, which can hide that in the temperature.", "The remaining notes are on the crystal's structure and ground state.", "In our tests on oxides of divalent Mn or Ni, the gap in r²SCAN with a U was mostly too narrow, by up to 1.8 eV.", "r²SCAN+U can choose the wrong magnetic order, or give one to a crystal that really has none."], "caution": "Some of these results are doubtful; see the notes after them.", "values": {"neel_temperature_K": 1.3, "mean_field_temperature_K": 2.8, "curie_weiss_temperature_K": -2.5, "model_keeps_the_order": true, "magnon_bandwidth_meV": 0.3, "fastest_magnon_speed_km_per_s": 0.21, "slowest_magnon_speed_km_per_s": 0.03, "mean_spins_with_what_they_induce_μB": {"Mn": 5.0}, "chief_couplings": [{"pair": "Mn–Mn", "distance_Å": 5.27, "neighbours": 2, "spins": "opposed", "J_meV": -0.05}, {"pair": "Mn–Mn", "distance_Å": 5.29, "neighbours": 2, "spins": "opposed", "J_meV": -0.29}, {"pair": "Mn–Mn", "distance_Å": 5.75, "neighbours": 2, "spins": "parallel", "J_meV": 0.02}, {"pair": "Mn–Mn", "distance_Å": 6.63, "neighbours": 2, "spins": "parallel", "J_meV": 0.0}, {"pair": "Mn–Mn", "distance_Å": 7.19, "neighbours": 2, "spins": "opposed", "J_meV": 0.0}, {"pair": "Mn–Mn", "distance_Å": 7.75, "neighbours": 2, "spins": "parallel", "J_meV": 0.0}, {"pair": "Mn–Mn", "distance_Å": 8.3, "neighbours": 2, "spins": "opposed", "J_meV": 0.0}]}, "structure": {"cell": {"a": 5.291, "b": 5.272, "c": 6.626, "alpha": 73.4, "beta": 87.52, "gamma": 66.02}, "sites": [["Zn", "2i", 0.2846, 0.233, 0.3101], ["Mn", "1a", 0, 0, 0], ["As", "2i", 0.3515, 0.3843, 0.7772], ["O", "2i", 0.1079, 0.723, 0.6786], ["O", "2i", 0.2451, 0.217, 0.0009], ["O", "2i", 0.3378, 0.607, 0.1781], ["O", "2i", 0.3999, 0.1733, 0.6149]], "relaxed_in": "r²SCAN+U (U = 1.7 eV on Mn)", "starting_structure": "a calculated one from the Open Quantum Materials Database"}, "ground_state": {"method": "r²SCAN+U", "program": "dft", "energy_above_hull_meV_per_atom": 9, "magnetic_order": "antiferromagnetic"}, "notes_on_the_results": {"notes": ["All of one atom's couplings add up to: Mn +0.73 meV. In such a sum each counts as positive where it favours this order. In the model, parallel spins lie 0.69 meV per spin above this order, with the structure held.", "In the model this order is stable against every small turn, so no spiral, canting or other order lies lower.", "In one direction its order has next to no stiffness, since its layers or chains are hardly coupled or since couplings cancel, and a lone layer or chain of such spins never quite orders. So the Monte Carlo's figure is only an estimate: the temperature at which the order spreads across the finite sample that was simulated, or across one of its layers. Whether and where the real crystal orders would depend on its anisotropy and on quantum fluctuations, which are left out."]}, "run_times": {"this_property": ["r²SCAN+U single point, 14 runs (26 atoms, spin-polarised): from 9 s (32 k-points) to 16 s (36 k-points) on 16 vCPUs (AMD EPYC), summing to 3.0 min.", "UppASD, classical Heisenberg Monte Carlo temperature scan with the model's ground state and spin waves (2 spins and 14 couplings per cell, supercells of some thousands of spins): 39 s on 16 vCPUs (AMD EPYC).", "Together these used 58 vCPU-minutes."]}}